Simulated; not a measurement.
{"formula": "Rb3LiCe2Se6", "space_group": "C2/m", "property": "effective masses", "method": {"name": "r²SCAN+rVV10 without spin–orbit coupling or phonons, as the bare bands' conductivity masses, averaged over each edge's carriers at 300 K", "program": "The DFT code and BoltzTraP2 26.3.1"}, "notes": ["A carrier's mass is the harmonic mean over directions.", "The distance to the next band is the least at one k-point, among the states within 0.1 eV of the edge.", "A density-of-states mass gives the effective density of states at 300 K, and can lie under the conductivity mass where a band isn't parabolic.", "Values are capped at 50 mₑ. A heavier mass is only rough, and the interpolation's noise can make it far too light.", "Coordinates of k are in the reciprocal axes of the conventional cell.", "The remaining notes are on the crystal's structure and ground state.", "r²SCAN leaves the 4f electron of trivalent Ce at the Fermi level, which can make an insulator a metal. A partly filled 4f shell has several states in r²SCAN, and a calculation can end in one that is up to 0.1 eV per atom above the lowest.", "The gap in r²SCAN+rVV10 is typically 20 to 30% too narrow, by our tests."], "caution": "Some of these results are doubtful; see the notes after them.", "values": {"electron_mass_mₑ": "over 50", "electron_masses_by_direction_mₑ": {"along b": "over 50", "along a": "over 50", "normal to the ab plane": "over 50"}, "electron_density_of_states_mass_mₑ": 27, "effective_density_of_conduction_states_at_300_K_per_cm3": 3.6e+21, "conduction_bottom_at": "zone-boundary point k = (0, 0, 0.5)", "distance_to_the_next_conduction_band_eV": 0.0, "hole_mass_mₑ": 3.0, "hole_masses_by_direction_mₑ": {"at 4° from a": 2.1, "along b": 2.2, "at 4° from the normal to the ab plane": 12}, "hole_density_of_states_mass_mₑ": 8.6, "effective_density_of_valence_states_at_300_K_per_cm3": 6.3e+20, "valence_top_at": "near k = (0.39, 0.41, −0.16)", "distance_to_the_next_valence_band_eV": 0.0}, "structure": {"cell": {"a": 7.369, "b": 12.775, "c": 8.189, "beta": 107.26}, "sites": [["Rb", "2a", 0, 0, 0], ["Rb", "4g", 0, 0.3405, 0], ["Li", "2d", 0, 0.5, 0.5], ["Ce", "4h", 0, 0.1672, 0.5], ["Se", "4i", 0.2213, 0, 0.6926], ["Se", "8j", 0.2386, 0.327, 0.6977]], "relaxed_in": "r²SCAN+rVV10", "starting_structure": "a calculated one from the Alexandria database"}, "ground_state": {"method": "r²SCAN+rVV10", "program": "dft", "energy_above_hull_meV_per_atom": 33, "magnetic_order": "none"}, "notes_on_the_results": {"notes": ["Electrons, whose edge lies at the zone-boundary point k = (0, 0, 0.5): 100 mₑ along b, 100 along a and 3100 normal to the ab plane, with a harmonic mean of 150. Their density-of-states mass, with all bands and valleys, is 27.4 mₑ. At the edge's own wavevector, the next band lies 0.05 eV higher. Among the states within 0.1 eV of the edge, that vertical distance falls to zero.", "With spin–orbit coupling the valence top is at Γ, so the holes' masses may differ from these.", "The conduction band may be cerium's 4f, which r²SCAN misplaces.", "The remaining notes are on the crystal's structure and ground state.", "Its Ce comes out tetravalent, with no moment, which is doubtful in a compound without N, O, F or Cl: in our tests Ce was trivalent in all 30 such compounds that had a gap and a measured structure, though most of their formulas ask for that. So the real crystal, if it exists, may have moments on Ce, and then a narrower gap or none, whatever the method's usual error."], "on_the_method": {"known_error": "We have no test on bands as narrow as its electrons', whose masses depend strongly on the functional, and whose real carriers often hop as small polarons."}}, "run_times": {"this_property": ["r²SCAN+rVV10 single point with band energies, 6 runs (12 atoms, 3×3×3 k-mesh): from 6 s (bands at 25 k-points) to 33 s (bands at 320 k-points) on 16 vCPUs (Intel Xeon), summing to 2.1 min.", "r²SCAN+rVV10 single point with band energies (12 atoms, 3×3×3 k-mesh, bands at 1 k-point): 10 s on 4 vCPUs (Intel Xeon).", "BoltzTraP2, band interpolation and Boltzmann transport (12 atoms, 22 bands, 585 irreducible k-points): 33 s on 4 vCPUs (Intel Xeon).", "Together these used 37 vCPU-minutes."]}}